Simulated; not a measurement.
{"formula": "Ba2MgThS5", "space_group": "Cmc2_1", "property": "orbital make-up of the electronic states", "method": {"name": "r²SCAN+rVV10, with Löwdin's projections of the states", "program": "our DFT code", "known_error": "In our tests on 61 crystals, our DFT code and VASP agreed within 0.05 eV on a centre and 1 point on a share nine times in ten, but another choice of orbitals often changes a share by 10 to 60% of itself, and typically moves a centre by 0.1 eV, or by 0.3 for an early metal's d and 0.7 for a metal's p."}, "notes": ["Our DFT code projects the states on free atoms' orbitals, made orthogonal by Löwdin's method, and our own script averages over energy, so counts and shares are approximate.", "A shell's centre is the mean energy of the middle 80% of its filled states, over all its element's atoms, and its marks are the means around their 10% and 90% points. Its count includes its share of the bonds, so a formally empty shell has one too.", "Energies are from the valence-band top, and states are counted down to −12 eV, or −17 for Ba 5p, Th 6d and S 3p. A shell may have gaps between its marks, so its centre is a mean and needn't be a level. Weight in a distant band can pull a mark far out, and the centre too.", "The shares of the highest filled and the lowest empty state are means over any states that are degenerate with them. Those within 0.3 eV can differ, since a flatter band nearby can outweigh that state.", "In reality the 5f states of Th are much changed by spin–orbit coupling and by correlation, which are left out, so their figures are only a rough guide.", "The rest of the states lies in shells that aren't named, such as most elements' outer s, or in no orbital, as between the atoms. Most metals' empty p shells aren't projected on, so their neighbours' counts and shares take in part of that weight.", "The empty d shell of Ba is projected on for the shares, and not for the counts.", "The d shells of Ba and Th are wide enough to take in part of the neighbours' states, so their weight in the filled states can be too high.", "The f shell of Th is empty in the free atom, so its count is mixed in from other states, and its weight in the filled states depends much on the projection.", "r²SCAN puts the empty f levels of Th too low, so their share of the lowest empty states can be too high.", "These states are calculated without spin–orbit coupling, which would split Ba 5p, Th 5f and Th 6d.", "The remaining notes are on the crystal's structure and ground state.", "The gap in r²SCAN+rVV10 is typically 20 to 30% too narrow, by our tests."], "caution": "The crystal's structure or ground state is in some doubt; see the notes after the results.", "values": {"filled_shells": {"Ba 5p": {"electrons_per_atom": 6.0, "centre_eV": -11.56, "lower_mark_eV": -12.3, "upper_mark_eV": -10.4}, "Th 6d": {"electrons_per_atom": 2.3, "centre_eV": null, "lower_mark_eV": null, "upper_mark_eV": -1.1}, "Th 5f": {"electrons_per_atom": 0.7, "centre_eV": -1.1, "lower_mark_eV": -4.3, "upper_mark_eV": -0.3}, "S 3p": {"electrons_per_atom": 5.1, "centre_eV": -1.35, "lower_mark_eV": -2.7, "upper_mark_eV": -0.3}}, "shares_within_0.3_eV_of_the_valence_band_top_percent": {"S 3p": 87, "Ba 5d": 6, "Th 5f": 2, "Th 6d": 1, "the rest": 4}, "shares_within_0.3_eV_of_the_conduction_band_bottom_percent": {"Th 6d": 50, "Ba 5d": 26, "S 3p": 9, "Th 5f": 4, "the rest": 11}, "shares_of_the_highest_filled_state_percent": {"S 3p": 90, "Ba 5d": 4, "Th 5f": 3, "Th 6d": 1, "the rest": 2}, "shares_of_the_lowest_empty_state_percent": {"Th 6d": 49, "Ba 5d": 33, "S 3p": 7, "Th 5f": 1, "the rest": 11}}, "structure": {"cell": {"a": 4.231, "b": 17.668, "c": 12.917}, "sites": [["Ba", "4a", 0, 0.1074, 0], ["Ba", "4a", 0, 0.1259, 0.3911], ["Mg", "4a", 0, 0.4876, 0.2256], ["Th", "4a", 0, 0.2098, 0.6855], ["S", "4a", 0, 0.0539, 0.6471], ["S", "4a", 0, 0.2857, 0.0435], ["S", "4a", 0, 0.3048, 0.325], ["S", "4a", 0, 0.3668, 0.691], ["S", "4a", 0, 0.4986, 0.9105]], "relaxed_in": "r²SCAN+rVV10", "starting_structure": "a calculated one from the Alexandria database"}, "ground_state": {"method": "r²SCAN+rVV10", "program": "our DFT code", "energy_above_hull_meV_per_atom": 43, "magnetic_order": "none"}, "notes_on_the_results": {"notes": ["Part of Th 6d lies far down, among the s bands, which pull its lower mark down to −11.4 eV, and can pull its centre too, which comes out at −3.41 eV, so neither is given as a value.", "The highest energy at which Ba 5p holds most of the states is −11.32 eV, with no empty range between that and the next filled states.", "The remaining notes are on the crystal's structure and ground state.", "The crystal's relaxation moved far from the starting structure."]}, "run_times": {"this_property": ["Our DFT code, r²SCAN+rVV10 single point with density of states, 2 runs (18 atoms, 108 k-points, 980-point k-mesh for the density of states): 81 s to 3.3 min each on 16 vCPUs.", "Of these, the runs added for the analysis of the shells (methods run: r²SCAN+rVV10) used 53 vCPU-minutes.", "Of these, the runs added for the analysis of the band edges (methods run: r²SCAN+rVV10) used 22 vCPU-minutes.", "A calculation may also rest on runs that weren't added for it."]}}